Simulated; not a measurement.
{"formula": "Hf4FeP", "space_group": "P4/mcc", "property": "magnetocrystalline anisotropy and orbital moments", "method": {"name": "r²SCAN with spin–orbit coupling, in the projected form, by second variation, summed by tetrahedra", "program": "dft", "known_error": "On 20 ferromagnetic metals in our tests, given their measured structures and orders, it had the measured easy direction for 16 and the anisotropy constant within a factor of two for 10, but another order can reverse its sign. r²SCAN has no unique form for spins that can tilt. On 60 random magnets with small cells, in the DFT code but with smearing, older PAW data and coarser k-meshes, the spin–orbit part in its multicollinear form, which we trust less, differed from the projected form's by a median of 21%, and had the other sign for 6. In the projected form, second variation came within 10% of self-consistent runs for 56 of the 58 of those that had both."}, "notes": ["With so heavy an element, second variation can be a third off a self-consistent result.", "The anisotropy is for 0 K, and includes the dipolar energy. We haven't tested the orbital moments against measurements.", "The remaining notes are on the crystal's structure and ground state.", "r²SCAN puts the magnetic metals Cr, Fe and Co too low in energy beside many of their compounds, so one that has been made can seem unstable, most of all where that element is among its competing phases.", "r²SCAN can give a metal moments that are too large, or that the real one lacks, and can choose the wrong order."], "values": {"anisotropy_constant_MJ_per_m3": -5.64, "anisotropy_energy_meV_per_magnetic_atom": -3.8, "easy_plane_at_right_angles_to": "c", "direction_is_clear_of_the_k_point_error": true, "spin_magnetisation_T": 0.1, "orbital_moments_μB": {"spins along c": {"Hf": -0.015, "Fe": 0.057}, "spins along a": {"Hf": -0.017, "Fe": 0.038}}}, "structure": {"cell": {"a": 6.405, "c": 5.277}, "sites": [["Hf", "8m", 0.1599, 0.3358, 0], ["Fe", "2a", 0, 0, 0.25], ["P", "2c", 0.5, 0.5, 0.25]], "relaxed_in": "r²SCAN", "starting_structure": "a calculated one from the Materials Project"}, "ground_state": {"method": "r²SCAN", "program": "dft", "energy_above_hull_meV_per_atom": 120, "magnetic_order": "ferromagnetic"}, "notes_on_the_results": {"notes": ["Spin–orbit coupling is added to the collinear state by second variation. In r²SCAN the spin moments within atomic spheres are Hf −0.13, Fe 2.02 μB.", "The spins lie in the plane at right angles to c. Along c they cost 3.81 meV per magnetic atom more, so K = −5.64 MJ/m³, to within about 0.26 from the k-points and how they are summed.", "In meV per magnetic atom, the energy along a less that along c is made of −3.49 from spin–orbit coupling in second variation with smearing, −0.35 from removing the smearing and +0.03 from the dipolar fields between the atoms (without a sample's shape). Half the change in each element's spin–orbit energy is Hf −3.52, Fe −0.16, P −0.01. That splits what two elements cause together equally between them, and would add up to the first part if second order were exact.", "Orbital moments are means over a site's atoms, projected on orthogonalised (Löwdin) atomic orbitals, in second variation, and positive where parallel to the atom's spin.", "The anisotropy field 2|K|/M would be 137.2 T, but no field, magnetic hardness or energy product is given as a value where μ₀M is under 0.2 T.", "The dipolar part is summed over the spin density of the run without spin–orbit coupling. It leaves out each atom's field on itself, taking an atom to be all the points that lie nearest to it.", "In its projected form, r²SCAN sees the spin density only along the direction that is being tested, so a tilt of the spins away from that direction has no exchange field.", "The finest k-mesh has 1,792 points. The directions' energies are summed on it by tetrahedra, which have no smearing but converge more slowly with the k-mesh. The density, the spin and orbital moments and the elements' shares have a Gaussian smearing of 0.1 eV. The PAW data and the cutoff, of 561 eV, are the defaults of the DFT code."]}, "run_times": {"this_property": ["r²SCAN single point (12 atoms, 224 k-points, spin-polarised): 30 s on 8 vCPUs (Intel Xeon).", "NumPy and SciPy, dipolar sum over the spin density: 5 s on 8 vCPUs (Intel Xeon).", "r²SCAN single point with force-theorem magnetic anisotropy, continued from the converged state (12 atoms, 224 k-points, 1,792-point k-mesh for the non-self-consistent bands, spin-polarised): 4.6 min on 8 vCPUs (Intel Xeon).", "Together these used 41 vCPU-minutes."]}}